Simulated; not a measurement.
{"material": "amorphous Ti₉₁Ge₉ oxide", "family": "optical oxide films and glasses", "design": {"base": "Ti", "second": "Ge", "second_percent": 9, "third": null, "third_percent": 0, "fourth": null, "fourth_percent": 0}, "nominal_atomic_percent": {"Ge": 3.0, "O": 66.67, "Ti": 30.33}, "method": "One cell of this glass, which learned potentials quenched from the melt and DFT then relaxed. One cell's values scatter about the glass's. Springs kept the hot anions from pairing. So fast a quench leaves more disorder than a real glass has, and the composition may really crystallise or unmix. VASP then calculated the cells in r²SCAN+rVV10 at one k-point, without spin. A cell counts as relaxed if no force is over 0.15 eV/Å. A learned potential proposes how the ions follow a strain or a field, and directions in which it slides are pinned. That can leave one cell's modulus a fifth too high. The moduli are Voigt's averages, an upper bound. Neighbours are counted within 1.32 times the cation's usual distance to its three nearest anions, and their means are over the cations. The mean bond length averages each kind of bond's median. The formation energy is from the elements' crystals and molecules, whose runs had their own cutoff and k-meshes, with no correction. The electrons' responses are plain r²SCAN's. The spectrum is of independent electrons on a finer mesh, with the empty bands raised by HSE06's shift. Tauc's line is fitted where α is 30,000 to 200,000 per cm, and no gap is given where it ends well below the cells' lowest transitions. The index is at 633 nm, from ε∞ in a finite field, with that spectrum's dispersion.", "check_against_measurements": {"summary": "Against measurements on dense films and bulk glasses of oxides and oxynitrides, this method's mean error, and its root-mean-square error in a change, were: density 1% low and 5% (45 cases); Young's modulus 18% low and 21% (29 cases); index 1% high and 3% (34 cases); dielectric constant κ 3% low and 37% (76 cases); Tauc gap 13% low and 23% (31 cases, and 1 with no value). Over amorphous materials of all sorts, they were 1% high and 2% for 50 bond lengths, and 1% high and 13% for 53 coordination numbers. No formation energy or thermal conductivity was compared.", "properties": {"density": {"bar": "met", "least_change_taken_as_resolved": "12%"}, "Young's modulus": {"bar": "missed, with an error in a change of 21% (23% among films), against a bar of 11% and 64% for predicting no change", "least_change_taken_as_resolved": "26%"}, "refractive index": {"bar": "missed, with an error in a change of 4.1% among films, against a bar of 3.5% and 19% for predicting no change", "least_change_taken_as_resolved": "7%"}, "dielectric constant κ": {"bar": "missed, with an error in a change of 37% (45% among films), against a bar of 15% and 90% for predicting no change", "least_change_taken_as_resolved": "57%"}, "Tauc gap": {"bar": "missed, with an error in a change of 23%, against a bar of 9% and 39% for predicting no change", "least_change_taken_as_resolved": "26%"}, "mean bond length": {"bar": "missed, with an error in a change of 2.7% among films, against a bar of 2% and 22% for predicting no change", "least_change_taken_as_resolved": "4%"}, "mean coordination number": {"bar": "missed, with an error in a change of 13% (15% among films), against a bar of 10% and 69% for predicting no change", "least_change_taken_as_resolved": "17%"}}}, "atoms_in_the_cell": {"Ge": 3, "O": 66, "Ti": 30}, "density_g_per_cm3": 3.899, "youngs_modulus_gpa": 110.424, "mean_coordination": 5.394, "mean_bond_length_angstrom": 1.917, "formation_energy_ev_per_atom": -3.151, "static_dielectric_constant": 24.905, "refractive_index": 2.334, "tauc_gap_ev": 4.122, "bulk_modulus_gpa": 93.52, "shear_modulus_gpa": 42.366, "electronic_dielectric_constant": 5.135, "hse06_gap_between_levels_at_gamma_ev": 4.089, "failures": [], "structure_from_the_learned_potential": {"cubic_cell_side_angstrom": 10.465, "positions_angstrom": {"Ge": [[2.253, 2.017, 3.566], [3.53, 10.154, 0.87], [9.779, 1.451, 1.147]], "O": [[7.743, 9.126, 0.115], [3.996, 4.069, 0.591], [7.567, 3.634, 1.82], [4.728, 9.905, 2.105], [1.234, 8.113, 3.944], [7.247, 2.463, 7.288], [0.289, 2.171, 6.687], [9.49, 5.418, 1.47], [9.681, 6.293, 4.775], [8.064, 7.954, 5.646], [3.049, 6.566, 5.75], [1.869, 3.315, 4.67], [6.443, 0.525, 9.222], [1.337, 4.409, 0.347], [7.676, 5.103, 3.791], [1.09, 0.751, 3.952], [1.316, 5.44, 3.057], [9.443, 8.986, 3.471], [5.464, 1.94, 1.63], [2.095, 9.839, 1.718], [9.264, 3.361, 8.928], [1.862, 2.965, 8.568], [3.527, 1.174, 10.398], [3.944, 1.596, 3.959], [4.816, 7.506, 7.82], [5.969, 5.359, 1.485], [8.222, 1.644, 0.408], [4.435, 2.206, 8.389], [0.588, 1.835, 0.015], [5.849, 7.093, 5.652], [3.933, 7.09, 2.909], [2.686, 6.59, 0.583], [0.609, 7.628, 6.509], [9.626, 8.72, 8.696], [5.617, 5.162, 8.142], [1.092, 4.806, 6.455], [3.077, 5.839, 8.308], [4.364, 4.444, 3.297], [0.362, 7.683, 1.312], [3.949, 9.245, 9.867], [9.626, 3.717, 4.623], [3.842, 4.015, 6.435], [10.278, 9.888, 6.068], [7.367, 10.163, 6.908], [6.407, 3.291, 9.597], [2.233, 2.414, 1.918], [0.151, 5.936, 8.775], [5.274, 2.019, 6.067], [2.697, 1.386, 6.307], [5.996, 4.689, 5.72], [5.872, 10.386, 4.862], [7.074, 8.107, 8.2], [8.583, 1.379, 4.848], [7.316, 0.069, 2.586], [1.887, 8.028, 8.592], [9.1, 0.784, 8.593], [7.569, 7.469, 2.287], [8.278, 5.467, 7.011], [7.781, 5.919, 9.799], [5.04, 6.892, 10.41], [6.529, 2.473, 4.022], [9.744, 2.342, 2.604], [9.858, 10.18, 1.378], [1.281, 0.23, 8.373], [3.456, 9.318, 4.964], [4.739, 10.02, 7.254]], "Ti": [[0.331, 1.726, 8.591], [5.578, 3.307, 7.569], [4.579, 5.954, 6.652], [8.26, 3.11, 3.466], [4.067, 0.416, 5.666], [5.86, 3.488, 0.889], [10.329, 1.059, 5.314], [6.138, 8.675, 6.68], [9.828, 8.115, 5.058], [0.779, 5.838, 1.38], [2.177, 3.108, 6.744], [7.777, 5.694, 2.01], [2.967, 7.718, 4.325], [4.187, 5.808, 1.642], [4.986, 3.522, 4.625], [6.228, 6.63, 9.104], [0.59, 9.115, 7.768], [1.451, 6.298, 7.543], [0.626, 9.036, 2.373], [9.018, 5.157, 8.658], [0.506, 4.822, 4.63], [7.009, 1.161, 5.834], [8.044, 9.621, 8.902], [8.19, 9.153, 1.906], [4.687, 0.48, 8.922], [5.674, 0.709, 2.961], [7.669, 6.095, 5.427], [3.36, 7.334, 9.496], [2.392, 3.018, 0.215], [7.831, 2.123, 9.195]]}}, "structure_relaxed_by_dft": {"cubic_cell_side_angstrom": 10.489, "positions_angstrom": {"Ge": [[2.257, 2.024, 3.567], [3.548, 10.173, 0.875], [9.816, 1.457, 1.149]], "O": [[7.787, 9.187, 0.122], [4.009, 4.072, 0.58], [7.569, 3.646, 1.844], [4.771, 9.917, 2.096], [1.246, 8.132, 3.983], [7.261, 2.476, 7.312], [0.281, 2.187, 6.7], [9.498, 5.425, 1.445], [9.701, 6.311, 4.801], [8.074, 7.97, 5.678], [3.076, 6.573, 5.72], [1.863, 3.326, 4.682], [6.459, 0.535, 9.248], [1.354, 4.41, 0.339], [7.69, 5.134, 3.794], [1.089, 0.755, 3.965], [1.282, 5.447, 3.039], [9.468, 8.996, 3.492], [5.48, 1.954, 1.665], [2.13, 9.86, 1.767], [9.276, 3.379, 8.945], [1.864, 2.965, 8.574], [3.537, 1.169, 10.42], [3.952, 1.588, 3.968], [4.82, 7.528, 7.835], [5.973, 5.371, 1.499], [8.255, 1.665, 0.408], [4.436, 2.2, 8.409], [0.597, 1.835, 0.003], [5.862, 7.112, 5.672], [3.921, 7.084, 2.891], [2.696, 6.6, 0.554], [0.603, 7.627, 6.549], [9.633, 8.726, 8.708], [5.61, 5.165, 8.162], [1.093, 4.829, 6.466], [3.077, 5.857, 8.301], [4.377, 4.427, 3.287], [0.377, 7.702, 1.338], [3.969, 9.264, 9.886], [9.632, 3.751, 4.641], [3.85, 4.025, 6.459], [10.302, 9.89, 6.091], [7.391, 10.196, 6.928], [6.416, 3.291, 9.629], [2.256, 2.422, 1.915], [0.138, 5.928, 8.836], [5.286, 2.033, 6.08], [2.708, 1.401, 6.317], [5.998, 4.71, 5.729], [5.891, 10.445, 4.865], [7.083, 8.139, 8.238], [8.623, 1.386, 4.882], [7.363, 0.093, 2.598], [1.871, 8.033, 8.635], [9.122, 0.799, 8.617], [7.618, 7.491, 2.267], [8.269, 5.506, 7.051], [7.771, 5.908, 9.836], [5.044, 6.875, 10.409], [6.565, 2.478, 4.057], [9.778, 2.364, 2.607], [9.9, 10.211, 1.414], [1.283, 0.225, 8.373], [3.497, 9.336, 4.969], [4.774, 10.054, 7.261]], "Ti": [[0.336, 1.724, 8.598], [5.578, 3.309, 7.595], [4.57, 5.967, 6.667], [8.295, 3.119, 3.476], [4.076, 0.424, 5.672], [5.868, 3.494, 0.903], [10.364, 1.045, 5.342], [6.169, 8.695, 6.7], [9.838, 8.137, 5.086], [0.762, 5.845, 1.355], [2.18, 3.126, 6.75], [7.785, 5.714, 2.004], [2.991, 7.741, 4.318], [4.181, 5.81, 1.614], [5.014, 3.532, 4.63], [6.243, 6.635, 9.11], [0.582, 9.121, 7.798], [1.417, 6.299, 7.592], [0.646, 9.051, 2.404], [9.017, 5.169, 8.686], [0.496, 4.855, 4.637], [7.034, 1.184, 5.856], [8.065, 9.66, 8.913], [8.225, 9.193, 1.908], [4.706, 0.474, 8.938], [5.702, 0.693, 2.975], [7.661, 6.105, 5.44], [3.376, 7.354, 9.491], [2.406, 3.016, 0.203], [7.848, 2.147, 9.224]]}}, "run_times": ["melt and quench on the learned potential PET-MAD-S 1.6 (with VASP's single points, to correct its pressure), 6 runs (99 atoms): 4,262 to 7,811 s each on 4 vCPUs (AMD EPYC, Intel Xeon).", "r²SCAN+rVV10 relaxation in VASP, 6 runs (99 atoms): 812 to 11,226 s each on 16 vCPUs (AMD EPYC, Intel Xeon).", "r²SCAN response to a field in VASP, 4 runs (99 atoms): 1,105 to 2,639 s each on 16 vCPUs (AMD EPYC, Intel Xeon).", "r²SCAN+rVV10 force constants in VASP, 4 runs (99 atoms): 1,087 to 4,102 s each on 16 vCPUs (AMD EPYC, Intel Xeon).", "r²SCAN+rVV10 elastic constants in VASP, 6 runs (99 atoms): 2,260 to 7,213 s each on 16 vCPUs (AMD EPYC).", "HSE06 levels in VASP, 4 runs (99 atoms): 214 to 379 s each on 16 vCPUs (AMD EPYC).", "r²SCAN optical spectrum in VASP, 4 runs (99 atoms): 500 to 1,269 s each on 16 vCPUs (AMD EPYC)."]}